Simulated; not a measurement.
{"formula": "CaPb3Zr4O12", "space_group": "P1", "property": "Bader charges", "method": {"name": "r²SCAN, with Bader's analysis of the density", "program": "our DFT code", "known_error": "In our tests on over 100 crystals, our DFT code's and VASP's mean charges of an element differed by 0.01 e in the median, and by about 0.3 e at most, in perchlorates, where our DFT code's match a calculation with all the electrons."}, "notes": ["A Bader charge is not an oxidation state: in a salt it's usually smaller, and in an alloy it also counts how the atoms share the space.", "Our own script averages the atoms' charges, and gives any maximum of the density on a bond between two like atoms of a non-metal or metalloid to those atoms.", "The values leave out spin–orbit coupling.", "The remaining notes are on the crystal's structure and ground state.", "The gap in r²SCAN is typically 20 to 30% too narrow, by our tests.", "With spin–orbit coupling a gap in r²SCAN is usually too narrow, so it needn't be nearer the real one than the gap without."], "values": {"mean_charges_e": {"Ca": 1.62, "Pb": 1.38, "Zr": 2.66, "O": -1.36}, "mean_basin_volumes_Å3": {"Ca": 12.7, "Pb": 20.6, "Zr": 10.1, "O": 14.0}}, "structure": {"cell": {"a": 5.829, "b": 5.881, "c": 8.233, "alpha": 90.75, "beta": 90.02, "gamma": 90.15}, "sites": [["Ca", "1a", 0.0003, 0.0051, -0.0056], ["Pb", "1a", -0.0049, 0.0162, 0.4839], ["Pb", "1a", 0.5114, 0.5196, 0.9851], ["Pb", "1a", 0.5185, 0.5167, 0.4868], ["Zr", "1a", 0.0086, 0.5614, 0.7222], ["Zr", "1a", 0.0088, 0.5518, 0.2171], ["Zr", "1a", 0.5018, 0.0577, 0.7234], ["Zr", "1a", 0.5038, 0.0526, 0.217], ["O", "1a", 0.0609, 0.5976, 0.464], ["O", "1a", 0.2112, 0.8682, 0.7536], ["O", "1a", 0.2216, 0.2836, 0.159], ["O", "1a", 0.272, 0.799, 0.1712], ["O", "1a", 0.2862, 0.3544, 0.7389], ["O", "1a", 0.4519, 0.0906, 0.4636], ["O", "1a", 0.5955, 0.0921, 0.964], ["O", "1a", 0.712, 0.3612, 0.2362], ["O", "1a", 0.7404, 0.811, 0.6748], ["O", "1a", 0.7649, 0.3152, 0.6772], ["O", "1a", 0.794, 0.858, 0.2323], ["O", "1a", 0.9407, 0.5936, 0.9651]], "relaxed_in": "r²SCAN", "starting_structure": "a calculated one from the Materials Project"}, "ground_state": {"method": "r²SCAN", "program": "our DFT code", "energy_above_hull_meV_per_atom": 42, "magnetic_order": "none"}, "run_times": {"this_property": ["Our DFT code, r²SCAN single point with Bader charges (20 atoms, 150 k-points): 36 s on 16 vCPUs (Intel Xeon)."]}}